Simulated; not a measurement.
{"formula": "Y2WO6", "space_group": "P2_12_12_1", "property": "spin–orbit splittings at the band edges", "method": {"name": "r²SCAN with spin–orbit coupling", "program": "dft", "known_error": "In our tests on 11 semiconductors with no atom heavier than tellurium, r²SCAN's split-off energies were typically 5% under the measured ones (in Carrier and Wei, arXiv:cond-mat/0403409), while its gaps are usually too narrow, and its spin splittings have had only one test against measurement (Sakano et al., arXiv:1205.3005)."}, "notes": ["The bands, and so the gap, were made self-consistent with spin–orbit coupling, with no atom moved.", "Coordinates of k are in the reciprocal axes of the conventional cell.", "The remaining notes are on the crystal's structure and ground state.", "A real form can lie above another if it is made at high pressure or temperature. DFT can also misrank two forms, as r²SCAN puts rutile above anatase, and hcp Co above bcc.", "In a wide-gap oxide of Ti, V, Nb, Ta, Mo or W, the gap in r²SCAN is typically 0 to 15% below the measured edge of absorption, by our tests."], "values": {"r²SCAN_gap_without_the_coupling_eV": 3.74, "r²SCAN_gap_with_the_coupling_eV": 3.68, "valence_top_at": "near k = (0, 0.5, 0.17)", "conduction_bottom_at": "near k = (0, 0, 0.17)", "valence_spin_splitting_meV": 0, "valence_spin_splitting_coefficient_α_eV_Å": "under 0.05", "conduction_spin_splitting_meV": 6, "conduction_spin_splitting_coefficient_α_eV_Å": 0.09}, "structure": {"cell": {"a": 5.231, "b": 8.58, "c": 20.807}, "sites": [["Y", "4a", 0.0083, 0.2478, 0.3006], ["Y", "4a", 0.0397, 0.7447, 0.932], ["Y", "4a", 0.0426, 0.0859, 0.0652], ["Y", "4a", 0.0886, 0.1041, 0.8347], ["W", "4a", 0.0142, 0.4773, 0.811], ["W", "4a", 0.0674, 0.4812, 0.0569], ["O", "4a", 0.1228, 0.8266, 0.6331], ["O", "4a", 0.1025, 0.8171, 0.4014], ["O", "4a", 0.179, 0.6218, 0.753], ["O", "4a", 0.1786, 0.1092, 0.3804], ["O", "4a", 0.1851, 0.0456, 0.502], ["O", "4a", 0.2074, 0.4517, 0.6212], ["O", "4a", 0.2139, 0.3793, 0.5025], ["O", "4a", 0.2081, 0.1263, 0.6407], ["O", "4a", 0.2262, 0.3181, 0.7784], ["O", "4a", 0.2407, 0.3249, 0.016], ["O", "4a", 0.2279, 0.4455, 0.3711], ["O", "4a", 0.2456, 0.0283, 0.2503]], "relaxed_in": "r²SCAN", "starting_structure": "a measured one from the Crystallography Open Database"}, "ground_state": {"method": "r²SCAN", "program": "dft", "energy_above_hull_meV_per_atom": 25, "magnetic_order": "none"}, "notes_on_the_results": {"notes": ["Without the coupling, neither edge is a threefold level that lies clear of the other bands, so no split-off energy is given.", "Spins at the valence edge: the band's two branches lie within 1 meV of each other. Near the zone-boundary point k = (0, 0.5, 0) they have no splitting that is linear in k, or one with a coefficient under 0.05 eV Å. The fit gives about 0.031, which is too small to be resolved here.", "Spins at the conduction edge: the band's two branches lie 6.3 meV apart. The edge lies 0.050 Å⁻¹ from Γ, where time reversal makes them meet, and 1.5 meV lower than the band there. Near Γ they part by 2αk, with a linear coefficient α of 0.09 eV Å along [1 0 0], 0.06 along [0 0 1], and next to nothing at right angles to both. The spins point towards the point or away from it, in a radial pattern. Their component along any one axis makes up at most 89% of their squared length, with each direction of k weighted by its splitting squared. But the spin–orbit field that splits the branches keeps less to one axis than the spins do, since they follow it more fully along some axes than along others. The field's share, which is the largest α² over the sum of α² along α's three principal axes, is 64%, and counts as the overall share. Rashba's pattern makes up 0% of the spins' squared length, with the same weights.", "The remaining notes are on the crystal's structure and ground state.", "The crystal lies 25 meV per atom above another structure of this formula, one from the Materials Project in space group P2/c."]}, "run_times": {"this_property": ["r²SCAN+SOC single point with band energies (72 atoms, 12 k-points, with a search for the band edges over many further k-points): 14 min on 16 vCPUs (AMD EPYC)."]}}